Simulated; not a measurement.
{"formula": "Sr6Co3ScO12", "space_group": "P1", "property": "lattice thermal conductivity", "of": {"temperature_K": 300}, "method": {"name": "harmonic phonons by finite displacements in r²SCAN+U", "program": "Our DFT code for the forces and phonopy 4.13 for the interpolation, with our own scripts for the force constants and sums", "known_error": "In our tests of r²SCAN, 11 of 136 crystals with a measured structure had an imaginary mode, and in 7 crystals whose lowest mode was at 20i to 73i cm⁻¹, VASP's lay within 9 cm⁻¹ of it."}, "notes": ["Wavevectors q are in the reciprocal axes of the conventional cell.", "The remaining notes are on the crystal's structure and ground state.", "In our tests on oxides, the gap in r²SCAN with a U missed measured ones by 0.5 eV on average, and was about as often too wide as too narrow.", "r²SCAN+U can choose the wrong magnetic order, or give one to a crystal that really has none.", "With a U, an order of the d orbitals can distort a crystal far more than it really does."], "caution": "Some of these results are doubtful; see the notes after them.", "values": {"conductivity_W_per_m_K": null}, "structure": {"cell": {"a": 6.563, "b": 6.576, "c": 6.587, "alpha": 93.36, "beta": 93.43, "gamma": 93.48}, "sites": [["Sr", "1a", 0, 0, 0], ["Sr", "1a", 0.1294, 0.8692, 0.5035], ["Sr", "1a", 0.3663, 0.3647, 0.266], ["Sr", "1a", 0.4982, 0.2353, 0.7648], ["Sr", "1a", 0.6316, 0.7346, 0.6346], ["Sr", "1a", 0.8701, 0.4957, 0.1319], ["Co", "1a", 0.2476, 0.6141, 0.8838], ["Co", "1a", 0.752, 0.1164, 0.3846], ["Co", "1a", 0.9969, 0.3717, 0.6306], ["Sc", "1a", 0.4996, 0.8657, 0.134], ["O", "1a", 0.0316, 0.2066, 0.3488], ["O", "1a", 0.1568, 0.3349, 0.9172], ["O", "1a", 0.2143, 0.7084, 0.1668], ["O", "1a", 0.2752, 0.5183, 0.6035], ["O", "1a", 0.3427, 0.8975, 0.8473], ["O", "1a", 0.4678, 0.0234, 0.4205], ["O", "1a", 0.5319, 0.5798, 0.9759], ["O", "1a", 0.6564, 0.1519, 0.1018], ["O", "1a", 0.7224, 0.3972, 0.4798], ["O", "1a", 0.7849, 0.8328, 0.2919], ["O", "1a", 0.8452, 0.0866, 0.6641], ["O", "1a", 0.9672, 0.6483, 0.7919]], "relaxed_in": "r²SCAN+U (U = 2.3 eV on Co)", "starting_structure": "a guess, made by putting other elements into another crystal's structure, and relaxing or resizing it with learned potentials"}, "ground_state": {"method": "r²SCAN+U", "program": "our DFT code", "energy_above_hull_meV_per_atom": 1, "magnetic_order": "antiferromagnetic", "kind_of_order_is_decided_in_this_method": false}, "notes_on_the_results": {"notes": ["No conductivity was calculated, since the Boltzmann equation needs every phonon to be real.", "There are imaginary modes at 4 of the 8 wavevectors that were calculated. The lowest calculated mode is 78i cm⁻¹ at q = (0, 1/2, 1/2). It has 46% of its kinetic energy on O, 37% on Co and 18% on Sr. O moves furthest. So the crystal would distort at 0 K, unless zero-point motion prevents it. Heat can make such a structure stable, which harmonic phonons can't show.", "Its d or f orbitals are ordered, and how its modes split depends on which of their states the search found.", "The remaining notes are on the crystal's structure and ground state.", "The crystal's structure is within 0.1 Å of space group R32.", "The crystal's relaxation began in space group R32 with 22 atoms in the primitive cell, and didn't keep that symmetry."]}, "run_times": {"this_property": ["Our DFT code, r²SCAN+U single point, 595 runs (spin-polarised): from 2.1 min (44 atoms, 48 k-points) to 9.3 min (88 atoms, 24 k-points) on 16 vCPUs (AMD EPYC), summing to 49 h.", "Our DFT code, PBEsol+U single point, 2 runs (44 atoms, 18 k-points, spin-polarised): 36 to 62 s each on 16 vCPUs (AMD EPYC).", "Our DFT code, PBEsol+U search for the lowest filling of the orbitals (44 atoms, 9 k-points, spin-polarised, light settings): 7.2 min on 16 vCPUs (AMD EPYC).", "Our DFT code, PBEsol+U relaxation, 2 runs (44 atoms, spin-polarised): 2.7 min (90 k-points, 2 steps) and 3.1 min (18 k-points, 12 steps) on 16 vCPUs (AMD EPYC).", "Our DFT code, PBEsol+U single point with band energies, 2 runs (44 atoms, 90 k-points, spin-polarised): 2.2 min (bands at 60 k-points) and 3.6 min (bands at 82 k-points) on 16 vCPUs (AMD EPYC).", "Our DFT code, PBEsol+U DFPT permittivity and Born charges with their ground state (44 atoms, 50 k-points, 72-point k-mesh for the field's response in a reduced basis, spin-polarised): 18 min on 32 vCPUs (AMD EPYC).", "phonopy, phonon spectrum and thermal properties from given force constants (22 atoms): 11 s on 4 vCPUs (AMD EPYC).", "phonopy, phonon density of states from given force constants (22 atoms): 5 s on 4 vCPUs (AMD EPYC).", "Together these used 805 vCPU-hours."]}}